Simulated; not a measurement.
{"material": "Pm-3m NdB₆(111) on I4₁md NbAs(001)", "family": "joints between two conductors", "design": {"substrate": "NbAs", "film": "NdB6", "fit": 1}, "method": "One abrupt interface between two stoichiometric slabs in vacuum, at 0 K, with the film strained to the substrate. Indices are on the axes of each space group's standard setting. Each crystal was relaxed beforehand in r²SCAN+rVV10 in VASP. The learned potential PET-MAD ranked its faces and endings, and with D3 chose the arrangement, and but for magnetic metals and some other magnets set the film's thinning and inner displacements and each slab's far face, which DFT holds as they are. On earlier builds of our DFT code (PAW, 480 eV, dipole correction), r²SCAN+rVV10 first relaxed up to 6 Å on each side of the interface, and the same atoms of each slab alone, for up to three pairs of endings. The reported pair is the one that then had the highest work of separation less the cost of its two cuts, which is the potential's less what the bare slabs gain in DFT. The (001) of NbAs is cut with its metal outermost. Wherever its bare slab's outer plane isn't yet wholly of As, the method starts that slab again with its outer bilayer slid and turned over, so that each Nb lies over an atom of As in the next bilayer, and each As over one of Nb. The film is then joined to the substrate again. PET-MAD, with D3, tries 48 placings of the two relaxed slabs as rigid bodies, and r²SCAN+rVV10 relaxes the best. That cell ends 0.38 J/m² above the first, so the first is reported. In the reported joined cell, NbAs's outer plane is still wholly of Nb. The other bare slab is the search's own, and may not be its lowest.", "check_against_measurements": {"summary": "The works were compared with published values for 30 pairs. The 6 pairs of solid elements, whose values rest on estimated surface energies, were 0.27 J/m² off (root mean square), but the 24 of a metal on a carbide, nitride or boride, mostly measured as liquid drops and then raised by 28% (the median by which the solid metals' calculated surface energies exceed their liquids' measured surface tensions), were 1.3 J/m² too high on average, and their differences hardly beat predicting none (1.15 against 1.26 J/m²). The work functions of 41 faces, nearly all of elements, were 0.31 eV off, and 0.11 eV too low on average. Works between other compounds, and the distance, are unchecked. About a fifth of the library was added after this comparison: most of its magnets, ordered alloys and semimetals, every crystal of over 24 atoms, and those with Pr, Nd or a noble gas.", "properties": {"work of separation": {"bar": "missed, with an error in a change of 1.18 J/m², against a bar of 0.45 and 1.44 for predicting no change", "least_change_taken_as_resolved": "1.45 J/m²"}, "contact potential": {"bar": "missed, with an error in a change of 0.41 eV, against a bar of 0.30 and 0.82 for predicting no change", "least_change_taken_as_resolved": "0.45 eV"}}}, "warnings": ["Nothing tests how far the two crystals would react in time, or whether this interface could be grown. Other faces, endings or oxygen contents can give very different values."], "caution": "Some of these results are doubtful; see the notes after them.", "substrate": {"formula": "NbAs", "space_group": "I4_1md", "lattice_lengths_A": [3.454, 3.454, 11.718], "face": "(001)", "cells_in_the_ending": 1, "outer_planes_before_relaxing": "Nb, As at 1.0 Å, Nb at 2.9 Å", "on_the_relaxed_bare_face": "each element's outermost atom lies at a depth of 0.0 Å for As and 1.0 Å for Nb", "bare_work_function_eV": 4.45}, "film": {"formula": "NdB6", "space_group": "Pm-3m", "lattice_lengths_A": [4.124, 4.124, 4.124], "face": "(111)", "cells_in_the_ending": 1, "outer_planes_before_relaxing": "B₃, Nd at 0.5 Å, B₃ at 1.0 Å, B₃ at 2.4 Å", "on_the_relaxed_bare_face": "each element's outermost atom lies at a depth of 0.0 Å for B and 0.6 Å for Nd", "note": "The lattice lengths are the unstrained crystal's, and the bare levels the strained film's.", "bare_work_function_eV": 4.14}, "fit": "5 cells of NdB₆(111) on 12 of NbAs(001), with [1-21] along [1-10], in 143.1 Å² and 271 atoms; the film is strained by +0.5% and −3.3% in the plane and +1.1% along its normal", "values": {"work_of_separation_J_per_m2": 1.21, "shortest_distance_across_A": 2.18, "contact_potential_eV": -0.31}, "standard_errors": {}, "definitions": {"work_of_separation_J_per_m2": "The energy to part the interface into two relaxed slabs, with the film still strained.", "shortest_distance_across_A": "The shortest distance between an atom of the substrate and one of the film.", "contact_potential_eV": "The film's work function less the substrate's, on the bare faces that join."}, "search": ["the learned potential PET-MAD, with D3's dispersion, relaxed 32 placings, and has a work of separation of 3.13 J/m² for this one, against its own bare slabs", "NbAs ends, before relaxing and in one cell of its face, in Nb, As at 1.0 Å, Nb at 2.9 Å", "NdB₆ ends, before relaxing and in one cell of its face, in B₃, Nd at 0.5 Å, B₃ at 1.0 Å, B₃ at 2.4 Å", "the potential has no spin, and was given La in place of Nd"], "other_endings": [], "bonding": "shortest distance across 2.18 Å (B–Nb, the film's atom first); contacts within 1.17 times their covalent radii and 0.7 Å of both atoms' shortest: B–Nb 21.7 per nm² at 2.18–2.83 Å, Nd–Nb 2.1 per nm² at 3.01–3.10 Å, Nd–As 3.5 per nm² at 3.48–3.73 Å", "structure": {"cell_A": [[6.907, 6.907, 0.0], [-13.814, 6.907, 0.0], [0.0, 0.0, 35.84]], "symbols": "As Nb As Nb As Nb As Nb As Nb As Nb As Nb As Nb As Nb As Nb As Nb As Nb As Nb As Nb As Nb As Nb As Nb As Nb As Nb As Nb As Nb As Nb As Nb As Nb As Nb As Nb As Nb As Nb As Nb As Nb As Nb As Nb As Nb As Nb As Nb As Nb As Nb As Nb As Nb As Nb As Nb As Nb As Nb As Nb As Nb As Nb As Nb As Nb B B B Nd B B B B B B Nd B B B B B B Nd B B B B B B Nd B B B B B B Nd B B B B B B Nd B B B B B B Nd B B B B B B Nd B B B B B B Nd B B B B B B Nd B B B B B B Nd B B B B B B Nd B B B B B B Nd B B B B B B Nd B B B B B B Nd B B B B B B Nd B B B B B B Nd B B B B B B Nd B B B B B B Nd B B B B B B Nd B B B B B B Nd B B B B B B Nd B B B B B B Nd B B B B B B Nd B B B B B B Nd B B B", "substrate_atoms": 96, "positions_from_the_learned_potential_A": [[-8.64, 8.63, 6.84], [-10.36, 6.9, 7.77], [-10.36, 8.63, 9.76], [-8.63, 6.9, 10.74], [-10.36, 6.91, 12.71], [-8.63, 8.62, 13.62], [-8.64, 10.34, 15.56], [-6.78, 8.76, 16.38], [-5.18, 5.17, 6.84], [0.0, 10.35, 7.77], [-6.91, 5.17, 9.76], [-5.18, 3.45, 10.74], [-6.91, 3.47, 12.71], [-5.16, 5.16, 13.65], [-5.19, 6.86, 15.6], [-3.29, 5.27, 16.39], [-5.18, 8.63, 6.84], [-6.91, 6.9, 7.77], [-6.91, 8.63, 9.76], [-5.18, 6.9, 10.74], [-6.91, 6.88, 12.7], [-5.16, 8.63, 13.66], [-4.97, 10.42, 15.55], [-3.54, 8.5, 16.62], [-5.18, 12.08, 6.84], [-6.91, 10.35, 7.77], [-6.91, 12.08, 9.76], [-5.18, 10.36, 10.74], [-6.89, 10.35, 12.69], [-5.17, 12.11, 13.65], [-12.15, 6.89, 15.68], [-10.31, 5.24, 16.95], [-1.73, 5.17, 6.84], [-3.45, 3.45, 7.77], [-3.45, 5.17, 9.76], [-1.73, 3.45, 10.74], [-3.45, 3.44, 12.69], [-1.71, 5.2, 13.65], [-1.66, 7.04, 15.53], [-0.14, 5.25, 16.46], [-1.73, 8.63, 6.84], [-3.45, 6.9, 7.77], [-3.45, 8.63, 9.76], [-1.73, 6.9, 10.74], [-3.45, 6.91, 12.69], [-1.74, 8.69, 13.63], [-1.81, 10.28, 15.73], [0.02, 8.67, 16.88], [-8.64, 5.17, 6.84], [-3.45, 10.35, 7.77], [-3.45, 12.08, 9.76], [-1.73, 10.36, 10.74], [-3.45, 10.4, 12.68], [-8.64, 5.18, 13.72], [-8.64, 6.97, 15.69], [-6.92, 5.12, 16.48], [-12.09, 8.63, 6.84], [-6.91, 13.81, 7.77], [0.0, 1.72, 9.76], [-12.09, 6.9, 10.74], [-6.9, 13.8, 12.68], [1.69, 1.71, 13.67], [1.61, 3.51, 15.6], [-10.5, 8.71, 16.42], [1.72, 5.17, 6.84], [0.0, 3.45, 7.77], [0.0, 5.17, 9.76], [1.73, 3.45, 10.74], [-0.0, 3.44, 12.68], [1.7, 5.19, 13.62], [1.7, 6.86, 15.65], [3.52, 5.11, 16.54], [1.72, 8.63, 6.84], [0.0, 6.9, 7.77], [0.0, 8.63, 9.76], [1.73, 6.9, 10.74], [-0.0, 6.95, 12.68], [1.73, 8.63, 13.68], [-5.09, 3.43, 15.68], [3.55, 8.46, 16.42], [-8.64, 12.08, 6.84], [-10.36, 10.35, 7.77], [3.45, 5.17, 9.76], [-8.63, 10.36, 10.74], [3.43, 3.43, 12.7], [-8.64, 12.06, 13.61], [5.31, 6.81, 15.57], [-6.82, 11.91, 16.47], [-1.73, 1.72, 6.84], [3.45, 6.9, 7.77], [3.45, 8.63, 9.76], [5.18, 6.9, 10.74], [3.45, 6.9, 12.69], [-1.71, 1.69, 13.63], [-1.73, 3.41, 15.56], [-0.1, 1.8, 16.69], [-2.95, 3.77, 29.0], [1.03, 4.75, 29.0], [0.06, 0.77, 29.0], [-11.23, 9.07, 28.57], [-1.59, 3.34, 28.22], [0.05, 3.76, 28.21], [-0.38, 2.13, 28.22], [0.31, 2.8, 26.73], [-1.34, 2.37, 26.74], [-0.91, 4.03, 26.73], [-8.02, 8.12, 26.21], [1.59, 2.41, 25.74], [-10.55, 9.75, 25.73], [-10.98, 8.07, 25.74], [-10.28, 8.77, 24.29], [-11.95, 8.34, 24.3], [2.29, 3.1, 24.29], [-0.67, 3.05, 23.77], [-9.02, 8.39, 23.28], [-12.86, 7.44, 23.27], [1.91, 4.37, 23.26], [-2.91, 3.68, 21.82], [0.95, 4.65, 21.81], [0.0, 0.83, 21.83], [-11.24, 9.06, 21.16], [-1.62, 3.32, 20.78], [0.03, 3.78, 20.73], [-0.37, 2.11, 20.78], [0.32, 2.8, 19.23], [-1.33, 2.34, 19.34], [-0.97, 4.05, 19.26], [-6.56, 13.61, 19.13], [1.66, 2.22, 18.36], [-10.56, 9.73, 18.4], [-10.91, 8.03, 18.54], [-7.09, 7.92, 29.0], [-3.11, 8.89, 29.0], [-4.09, 4.91, 29.0], [-1.56, 6.3, 28.57], [-5.73, 7.48, 28.22], [-4.1, 7.91, 28.21], [-4.52, 6.27, 28.22], [-3.83, 6.95, 26.73], [-5.49, 6.52, 26.74], [-5.06, 8.18, 26.73], [1.65, 5.36, 26.21], [-2.55, 6.55, 25.74], [-0.88, 6.99, 25.73], [-1.31, 5.31, 25.74], [-0.61, 6.01, 24.29], [-2.28, 5.58, 24.3], [-1.85, 7.25, 24.29], [-4.81, 7.19, 23.77], [0.67, 5.61, 23.27], [-3.18, 4.65, 23.28], [-2.24, 8.52, 23.32], [-7.09, 7.85, 21.88], [-3.23, 8.78, 21.91], [-4.16, 4.92, 21.88], [-1.63, 6.23, 21.15], [-5.81, 7.45, 20.93], [-4.15, 7.87, 20.91], [-4.57, 6.21, 20.93], [-3.9, 6.91, 19.45], [-5.56, 6.46, 19.53], [-5.11, 8.12, 19.45], [-4.0, 3.93, 19.07], [-2.73, 6.57, 18.35], [-0.97, 6.93, 18.26], [-1.6, 5.33, 18.25], [-1.57, 9.3, 29.0], [-4.49, 3.37, 29.0], [1.44, 6.29, 29.0], [3.96, 7.68, 28.57], [-0.21, 8.86, 28.22], [1.43, 9.29, 28.21], [1.01, 7.65, 28.22], [1.69, 8.33, 26.73], [0.04, 7.9, 26.74], [0.47, 9.56, 26.73], [-6.64, 13.65, 26.21], [2.97, 7.93, 25.74], [-2.26, 1.46, 25.73], [4.21, 6.69, 25.74], [4.91, 7.39, 24.29], [3.24, 6.96, 24.3], [-3.23, 1.72, 24.29], [0.71, 8.57, 23.77], [6.18, 7.01, 23.26], [2.34, 6.05, 23.27], [-3.61, 2.98, 23.28], [-1.56, 9.2, 21.88], [-4.61, 3.25, 21.86], [1.36, 6.33, 21.85], [3.98, 7.65, 21.16], [-0.31, 8.79, 20.86], [1.34, 9.25, 20.87], [0.93, 7.59, 20.86], [1.63, 8.3, 19.44], [-0.06, 7.82, 19.38], [0.37, 9.51, 19.41], [1.64, 5.41, 19.11], [2.97, 7.99, 18.57], [-2.27, 1.44, 18.37], [4.02, 6.74, 18.33], [2.58, 5.15, 29.0], [-7.26, 13.04, 29.0], [-8.23, 9.05, 29.0], [-5.7, 10.45, 28.57], [3.94, 4.72, 28.22], [-8.24, 12.05, 28.21], [-8.66, 10.41, 28.22], [-7.98, 11.09, 26.73], [-9.63, 10.66, 26.74], [4.61, 5.41, 26.73], [-2.5, 9.5, 26.21], [-6.7, 10.69, 25.74], [-5.02, 11.13, 25.73], [-5.46, 9.45, 25.74], [-4.76, 10.15, 24.29], [-6.43, 9.72, 24.3], [-6.0, 11.39, 24.29], [-8.96, 11.34, 23.77], [-3.48, 9.76, 23.32], [-7.36, 8.82, 23.29], [-6.4, 12.67, 23.28], [2.64, 5.1, 21.82], [-7.35, 12.96, 21.82], [-8.33, 9.1, 21.84], [-5.76, 10.36, 21.16], [3.92, 4.74, 20.78], [-8.22, 12.04, 20.75], [-8.68, 10.39, 20.81], [-7.95, 11.03, 19.29], [-9.65, 10.66, 19.36], [4.62, 5.4, 19.22], [-8.08, 8.01, 19.06], [-6.69, 10.44, 18.26], [-5.08, 11.04, 18.27], [-5.45, 9.28, 18.33], [-12.62, 6.54, 29.0], [-8.64, 7.51, 29.0], [-2.71, 10.44, 29.0], [-7.09, 4.92, 28.57], [-11.26, 6.1, 28.22], [-9.62, 6.53, 28.21], [-3.14, 11.8, 28.22], [-9.36, 5.57, 26.73], [-4.11, 12.04, 26.74], [-10.58, 6.79, 26.73], [-3.88, 3.98, 26.21], [-8.08, 5.17, 25.74], [-6.4, 5.6, 25.73], [-6.84, 3.93, 25.74], [-6.14, 4.62, 24.29], [-7.81, 4.19, 24.3], [-7.38, 5.87, 24.29], [-10.34, 5.81, 23.77], [-4.85, 4.22, 23.3], [-1.81, 10.19, 23.3], [-7.79, 7.15, 23.3], [-12.59, 6.46, 21.86], [-8.76, 7.4, 21.87], [-2.8, 10.45, 21.89], [-7.14, 4.86, 21.25], [-11.33, 6.03, 20.88], [-9.67, 6.44, 20.88], [-3.21, 11.7, 20.88], [-9.41, 5.47, 19.43], [-4.19, 11.93, 19.41], [-10.62, 6.72, 19.45], [-2.5, 9.51, 19.21], [-8.14, 5.08, 18.48], [-6.5, 5.53, 18.6], [-6.94, 3.88, 18.46]], "relaxed_positions_A": [[-8.64, 8.63, 6.84], [-10.36, 6.9, 7.77], [-10.36, 8.63, 9.76], [-8.63, 6.9, 10.74], [-10.35, 6.9, 12.71], [-8.63, 8.61, 13.65], [-8.65, 10.33, 15.6], [-6.77, 8.76, 16.4], [-5.18, 5.17, 6.84], [0.0, 10.35, 7.77], [-6.91, 5.17, 9.76], [-5.18, 3.45, 10.74], [-6.9, 3.47, 12.73], [-5.16, 5.15, 13.67], [-5.2, 6.85, 15.62], [-3.27, 5.3, 16.41], [-5.18, 8.63, 6.84], [-6.91, 6.9, 7.77], [-6.91, 8.63, 9.76], [-5.18, 6.9, 10.74], [-6.91, 6.88, 12.71], [-5.16, 8.64, 13.67], [-5.0, 10.43, 15.57], [-3.51, 8.51, 16.59], [-5.18, 12.08, 6.84], [-6.91, 10.35, 7.77], [-6.91, 12.08, 9.76], [-5.18, 10.36, 10.74], [-6.9, 10.34, 12.7], [-5.17, 12.1, 13.66], [-12.14, 6.86, 15.72], [-10.27, 5.23, 16.97], [-1.73, 5.17, 6.84], [-3.45, 3.45, 7.77], [-3.45, 5.17, 9.76], [-1.73, 3.45, 10.74], [-3.44, 3.44, 12.7], [-1.7, 5.18, 13.66], [-1.6, 7.03, 15.56], [-0.11, 5.19, 16.52], [-1.73, 8.63, 6.84], [-3.45, 6.9, 7.77], [-3.45, 8.63, 9.76], [-1.73, 6.9, 10.74], [-3.45, 6.9, 12.7], [-1.74, 8.68, 13.66], [-1.8, 10.27, 15.77], [0.08, 8.71, 16.95], [-8.64, 5.17, 6.84], [-3.45, 10.35, 7.77], [-3.45, 12.08, 9.76], [-1.73, 10.36, 10.74], [-3.44, 10.39, 12.69], [-8.63, 5.18, 13.73], [-8.63, 7.0, 15.75], [-6.95, 5.11, 16.49], [-12.09, 8.63, 6.84], [-6.91, 13.81, 7.77], [0.0, 1.72, 9.76], [-12.09, 6.9, 10.74], [-6.91, 13.79, 12.68], [1.7, 1.68, 13.67], [1.63, 3.5, 15.6], [-10.51, 8.7, 16.48], [1.72, 5.17, 6.84], [0.0, 3.45, 7.77], [0.0, 5.17, 9.76], [1.73, 3.45, 10.74], [-0.0, 3.43, 12.69], [1.7, 5.19, 13.65], [1.66, 6.84, 15.68], [3.48, 5.11, 16.51], [1.72, 8.63, 6.84], [0.0, 6.9, 7.77], [0.0, 8.63, 9.76], [1.73, 6.9, 10.74], [0.0, 6.94, 12.69], [1.73, 8.64, 13.71], [-5.03, 3.45, 15.76], [3.54, 8.4, 16.45], [-8.64, 12.08, 6.84], [-10.36, 10.35, 7.77], [3.45, 5.17, 9.76], [-8.63, 10.36, 10.74], [3.43, 3.42, 12.7], [-8.65, 12.05, 13.61], [5.31, 6.78, 15.58], [-6.86, 11.93, 16.53], [-1.73, 1.72, 6.84], [3.45, 6.9, 7.77], [3.45, 8.63, 9.76], [5.18, 6.9, 10.74], [3.44, 6.9, 12.7], [-1.72, 1.69, 13.65], [-1.74, 3.4, 15.61], [-0.08, 1.75, 16.67], [-2.92, 3.81, 29.01], [1.06, 4.79, 29.01], [0.08, 0.8, 29.01], [-11.21, 9.1, 28.58], [-1.56, 3.38, 28.23], [0.07, 3.8, 28.22], [-0.35, 2.16, 28.23], [0.34, 2.84, 26.74], [-1.32, 2.41, 26.76], [-0.89, 4.07, 26.74], [-8.0, 8.16, 26.22], [1.62, 2.44, 25.75], [-10.52, 9.79, 25.74], [-10.96, 8.11, 25.75], [-10.26, 8.81, 24.3], [-11.93, 8.38, 24.31], [2.32, 3.14, 24.3], [-0.64, 3.08, 23.78], [-9.01, 8.42, 23.31], [-12.84, 7.48, 23.3], [1.93, 4.39, 23.29], [-2.89, 3.71, 21.83], [0.95, 4.68, 21.84], [0.02, 0.86, 21.85], [-11.24, 9.09, 21.15], [-1.62, 3.35, 20.77], [0.06, 3.82, 20.73], [-0.36, 2.12, 20.79], [0.35, 2.81, 19.25], [-1.32, 2.33, 19.35], [-0.96, 4.07, 19.26], [-6.47, 13.63, 19.21], [1.65, 2.2, 18.35], [-10.59, 9.75, 18.44], [-10.89, 8.06, 18.61], [-7.07, 7.95, 29.01], [-3.09, 8.93, 29.01], [-4.06, 4.95, 29.01], [-1.54, 6.34, 28.58], [-5.71, 7.52, 28.23], [-4.07, 7.95, 28.22], [-4.49, 6.31, 28.23], [-3.81, 6.98, 26.74], [-5.46, 6.55, 26.76], [-5.03, 8.21, 26.74], [1.67, 5.39, 26.22], [-2.53, 6.59, 25.75], [-0.85, 7.02, 25.74], [-1.29, 5.35, 25.75], [-0.59, 6.04, 24.3], [-2.26, 5.61, 24.31], [-1.83, 7.28, 24.3], [-4.79, 7.23, 23.78], [0.68, 5.63, 23.3], [-3.15, 4.69, 23.29], [-2.24, 8.54, 23.35], [-7.07, 7.87, 21.9], [-3.23, 8.78, 21.94], [-4.15, 4.95, 21.9], [-1.63, 6.28, 21.17], [-5.81, 7.45, 20.96], [-4.14, 7.88, 20.94], [-4.59, 6.22, 20.96], [-3.89, 6.91, 19.5], [-5.57, 6.47, 19.54], [-5.1, 8.14, 19.49], [-4.12, 3.97, 19.07], [-2.72, 6.6, 18.38], [-0.99, 6.95, 18.36], [-1.61, 5.32, 18.26], [-1.54, 9.34, 29.01], [-4.47, 3.4, 29.01], [1.46, 6.33, 29.01], [3.99, 7.72, 28.58], [-0.18, 8.9, 28.23], [1.45, 9.33, 28.22], [1.03, 7.69, 28.23], [1.72, 8.37, 26.74], [0.06, 7.94, 26.76], [0.49, 9.59, 26.74], [-6.61, 13.68, 26.22], [3.0, 7.97, 25.75], [-2.23, 1.5, 25.74], [4.24, 6.73, 25.75], [4.94, 7.42, 24.3], [3.27, 6.99, 24.31], [-3.21, 1.76, 24.3], [0.74, 8.61, 23.78], [6.2, 7.04, 23.29], [2.37, 6.08, 23.3], [-3.58, 3.01, 23.29], [-1.55, 9.22, 21.91], [-4.6, 3.27, 21.89], [1.39, 6.36, 21.88], [3.99, 7.67, 21.16], [-0.32, 8.8, 20.91], [1.35, 9.29, 20.9], [0.95, 7.62, 20.91], [1.66, 8.35, 19.48], [-0.07, 7.82, 19.45], [0.35, 9.54, 19.45], [1.67, 5.54, 19.17], [2.99, 8.03, 18.61], [-2.2, 1.41, 18.36], [4.02, 6.75, 18.37], [2.6, 5.19, 29.01], [-7.23, 13.07, 29.01], [-8.21, 9.09, 29.01], [-5.68, 10.48, 28.58], [3.96, 4.76, 28.23], [-8.22, 12.09, 28.22], [-8.64, 10.45, 28.23], [-7.95, 11.13, 26.74], [-9.61, 10.7, 26.76], [4.64, 5.45, 26.74], [-2.47, 9.54, 26.22], [-6.67, 10.73, 25.75], [-5.0, 11.17, 25.74], [-5.43, 9.49, 25.75], [-4.73, 10.19, 24.3], [-6.4, 9.76, 24.31], [-5.97, 11.43, 24.3], [-8.93, 11.37, 23.78], [-3.46, 9.77, 23.35], [-7.33, 8.86, 23.3], [-6.38, 12.7, 23.31], [2.65, 5.13, 21.85], [-7.34, 12.97, 21.85], [-8.31, 9.12, 21.85], [-5.75, 10.38, 21.18], [3.93, 4.75, 20.82], [-8.2, 12.07, 20.77], [-8.68, 10.39, 20.81], [-7.95, 11.04, 19.3], [-9.68, 10.68, 19.39], [4.63, 5.44, 19.28], [-8.1, 7.95, 19.08], [-6.7, 10.43, 18.28], [-5.07, 11.04, 18.34], [-5.43, 9.3, 18.36], [-12.59, 6.57, 29.01], [-8.61, 7.55, 29.01], [-2.68, 10.47, 29.01], [-7.06, 4.96, 28.58], [-11.23, 6.14, 28.23], [-9.6, 6.56, 28.22], [-3.11, 11.83, 28.23], [-9.33, 5.6, 26.74], [-4.08, 12.08, 26.76], [-10.56, 6.83, 26.74], [-3.85, 4.01, 26.22], [-8.05, 5.21, 25.75], [-6.38, 5.64, 25.74], [-6.81, 3.96, 25.75], [-6.11, 4.66, 24.3], [-7.78, 4.23, 24.31], [-7.35, 5.9, 24.3], [-10.31, 5.85, 23.78], [-4.83, 4.24, 23.32], [-1.79, 10.22, 23.32], [-7.77, 7.18, 23.33], [-12.56, 6.5, 21.89], [-8.74, 7.42, 21.9], [-2.79, 10.46, 21.91], [-7.16, 4.87, 21.25], [-11.31, 6.04, 20.93], [-9.64, 6.45, 20.92], [-3.2, 11.69, 20.91], [-9.39, 5.47, 19.46], [-4.2, 11.94, 19.46], [-10.59, 6.74, 19.5], [-2.5, 9.5, 19.25], [-8.19, 5.06, 18.45], [-6.51, 5.53, 18.59], [-6.97, 3.86, 18.46]], "largest_force_eV_per_A": 0.024}, "notes_on_the_results": {"warnings": ["Alone, the slab of NbAs has rearranged, moving an atom of Nb by 2.1 Å. Its bare levels are that slab's, and the work is measured against it.", "The 4f electrons of Nd are held in the core, as for a trivalent atom. The earlier builds, which ran the first relaxations and any first HSE06 run, had pslibrary's PAW files with an added f projector that was set by agreement with VASP.", "The new slab is one more start, and not a search of the face's reconstructions, and the second joined cell is one more placing. A lower joined cell would have a higher work, and could have another line-up and dipole. The comparison with measurements had each search's own bare slabs and joined cell, so it doesn't test a work that is found this way."]}, "run_times": ["structure search with the learned potential PET-MAD and D3 (271 atoms): 656 s on 16 vCPUs (AMD EPYC).", "r²SCAN+rVV10 relaxation of a slab in our DFT code, 3 runs (96 to 271 atoms): 369 to 1,404 s each on 16 vCPUs (AMD EPYC).", "r²SCAN+rVV10 single point of a slab in our DFT code, 3 runs (96 to 271 atoms): 146 to 780 s each on 16 vCPUs (AMD EPYC).", "r²SCAN+rVV10 single point of a slab in our DFT code, 4 runs (96 to 271 atoms): 80 to 356 s each on 16 vCPUs (AMD EPYC).", "r²SCAN+rVV10 single point of a slab in our DFT code (175 atoms): 125 s on 8 vCPUs (AMD EPYC).", "r²SCAN+rVV10 relaxation of a slab in our DFT code (96 atoms): 163 s on 16 vCPUs (AMD EPYC).", "search of a film's placings with the learned potential PET-MAD and D3 (271 atoms): 96 s on 16 vCPUs (Intel Xeon).", "r²SCAN+rVV10 relaxation of a slab in our DFT code (271 atoms): 702 s on 32 vCPUs (AMD EPYC)."]}